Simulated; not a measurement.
{"material": "amorphous Ge₂₁P₉Se₇₀", "family": "selector and phase-change alloys", "design": {"base": "Se", "second": "Ge", "second_percent": 21, "third": "P", "third_percent": 9, "fourth": null, "fourth_percent": 0}, "nominal_atomic_percent": {"Ge": 21.0, "P": 9.0, "Se": 70.0}, "method": "A learned potential (a NEP) cooled 6 melts of about 100 atoms (starting temperature 1200 K) at 0.7 K/ps, under 0.3 GPa, and another, PET-MAD, annealed them. r²SCAN+rVV10 then relaxed each glass's atoms and volume at 0 K. The melts were cooled under a load, which was chosen to bring six trial glasses near their measured densities. So fast a quench leaves more disorder than a real glass has, and the composition may really crystallise or unmix. VASP then calculated the cells in r²SCAN+rVV10 at one k-point, without spin. A learned potential proposes how the ions follow a strain or a field, and directions in which it slides are pinned. That can leave one cell's modulus a fifth too high. The moduli are Voigt's averages, an upper bound. Neighbours are counted within 0.4 Å of the sum of their covalent radii but not across four-membered rings, and their means are over the atoms. The mean bond length averages each kind of bond's median. The formation energy is from the elements' crystals and molecules, with no correction. The electrons' responses are plain r²SCAN's. The spectrum is of independent electrons on a finer mesh, with the empty bands raised by HSE06's shift. Tauc's line is fitted where α is 100,000 to 400,000 per cm. The index is at 1550 nm, from that spectrum alone. The index leaves out the defects' absorption, below the Tauc gap or under 0.25 eV in r²SCAN. A nearly gapless cell's index can be a fifth from the others'.", "check_against_measurements": {"summary": "Against measurements on chalcogenide films and glasses, this method's mean error, and its root-mean-square error in a change, were: density 3% low and 4% (32 cases, and 1 with no value); Young's modulus 14% low and 20% (32 cases); index 7% high and 11% (18 cases); dielectric constant κ 4% high and 24% (8 cases, and 2 with no value); Tauc gap 22% low and 29% (27 cases). Over amorphous materials of all sorts, they were 1% high and 2% for 50 bond lengths, and 1% high and 13% for 53 coordination numbers. Between like materials the Tauc gap did no better than predicting no change. There were too few cases to judge dielectric constant κ. No formation energy or thermal conductivity was compared.", "properties": {"density": {"bar": "met", "least_change_taken_as_resolved": "10%"}, "Young's modulus": {"bar": "missed, with an error in a change of 20%, against a bar of 13% and 44% for predicting no change", "least_change_taken_as_resolved": "22%"}, "refractive index": {"bar": "missed, with an error in a change of 11%, against a bar of 3.5% and 22% for predicting no change", "least_change_taken_as_resolved": "13%"}, "mean bond length": {"bar": "missed, with an error in a change of 2.7% among films, against a bar of 2% and 22% for predicting no change", "least_change_taken_as_resolved": "4%"}, "mean coordination number": {"bar": "missed, with an error in a change of 13% (15% among films), against a bar of 10% and 69% for predicting no change", "least_change_taken_as_resolved": "17%"}}, "failed": {"Tauc gap, between like materials": "an error in a change of 29%, against a bar of 9% and 24% for predicting no change"}}, "remarks": ["Tauc's line is fitted to the cells' mean r²SCAN spectrum of independent electrons, raised by that much, where α is 100,000 to 400,000 cm⁻¹."], "density_g_per_cm3": {"mean": 3.996, "standard_error": 0.023, "cells": 6}, "youngs_modulus_gpa": {"mean": 13.761, "standard_error": 0.392, "cells": 6}, "refractive_index": {"mean": 2.46, "standard_error": 0.022, "cells": 4}, "static_dielectric_constant": {"mean": 7.797, "standard_error": 0.136, "cells": 4}, "tauc_gap_ev": {"mean": 1.665, "standard_error": 0.05, "cells": 4}, "mean_coordination": {"mean": 2.507, "standard_error": 0.003, "cells": 6}, "mean_bond_length_angstrom": {"mean": 2.357, "standard_error": 0.001, "cells": 6}, "formation_energy_ev_per_atom": {"mean": -0.122, "standard_error": 0.004, "cells": 6}, "neighbours": {"Ge": {"Se": {"number": 3.992, "median_distance_angstrom": 2.38}}, "P": {"P": {"number": 0.037, "median_distance_angstrom": 2.221}, "Se": {"number": 3.074, "median_distance_angstrom": 2.288}}, "Se": {"Ge": {"number": 1.198, "median_distance_angstrom": 2.38}, "P": {"number": 0.395, "median_distance_angstrom": 2.288}, "Se": {"number": 0.386, "median_distance_angstrom": 2.354}}}, "spectrum": {"note": "Near and below the gap it includes the defect states that so fast a quench leaves.", "photon_energy_ev": [0.7, 1.2, 1.7, 2.2, 2.7, 3.2, 3.7, 4.2, 4.7], "epsilon_2": [0.0, 0.011, 0.115, 0.794, 2.845, 4.75, 5.485, 5.666, 6.122]}, "notes_on_the_results": {"remarks": ["HSE06's highest filled and lowest empty levels at Γ, which may be a defect's, lie 1.88, 1.75, 2.00, 1.30 eV apart in the cells. It puts the six levels on each side of the gap 0.61 eV further apart, on average, than r²SCAN does.", "The cells' own indices are 2.497, 2.465, 2.394, 2.482, and those cells' mean density is 4.020 g/cm³."]}, "run_times": ["melt and quench on a learned NEP in LAMMPS, and an anneal on PET-MAD-S 1.6, 6 runs (98 to 102 atoms): 1,120 to 1,250 s each on 4 vCPUs (AMD EPYC).", "r²SCAN+rVV10 relaxation in VASP, 6 runs (98 to 102 atoms): 399 to 2,463 s each on 16 vCPUs (AMD EPYC, Intel Xeon).", "r²SCAN response to a field in VASP, 4 runs (98 to 102 atoms): 1,051 to 2,806 s each on 16 vCPUs (AMD EPYC, Intel Xeon).", "r²SCAN+rVV10 force constants in VASP, 4 runs (98 to 102 atoms): 510 to 868 s each on 16 vCPUs (AMD EPYC, Intel Xeon).", "r²SCAN+rVV10 elastic constants in VASP, 6 runs (98 to 102 atoms): 704 to 1,422 s each on 16 vCPUs (AMD EPYC, Intel Xeon).", "HSE06 levels in VASP, 4 runs (98 to 102 atoms): 136 to 233 s each on 16 vCPUs (AMD EPYC, Intel Xeon).", "r²SCAN optical spectrum in VASP, 4 runs (98 to 102 atoms): 357 to 824 s each on 16 vCPUs (AMD EPYC, Intel Xeon)."]}